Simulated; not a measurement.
{"formula": "GdNpCl6", "space_group": "C2", "property": "Mössbauer parameters", "of": {"nucleus": "237Np"}, "method": {"name": "r²SCAN+rVV10", "program": "dft", "known_error": "In our tests its isomer shifts missed 6 measured ones by 6 mm/s on average, of a range of 92."}, "notes": ["The parameters are for atoms at rest. They are calculated with harder PAW data than usual. Velocities are for the γ ray of 59.54 keV. The coupling is eQVzz, for the ground level's tabulated quadrupole moment Q of +3886 mb (Stone, IAEA, INDC(NDS)-0833, 2021).", "The isomer shift is against NpAl₂, from the density at the nucleus by a straight line that is fitted to the measured shifts of 6 sites. So few sites, of which only one is in a metal, make the known error itself unsure. The one of Np(VI) was missed by 16 mm/s when it was left out of the fit. We haven't compared this nucleus's calculated couplings with measured ones.", "Spin–orbit coupling is left out, which can move the gradients at and beside Gd and Np. In our tests it moved some heavy elements' by next to nothing, and Bi's in Bi₂Se₃ by over half.", "The gradients are those of the magnetic state, whose order, uneven filling of the orbitals or slight distortion can give a site a gradient or an asymmetry that the structure's symmetry forbids.", "The remaining notes are on the crystal's structure and ground state.", "A partly filled 5f shell has several states in r²SCAN, and a calculation can end in one that is up to 0.1 eV per atom above the lowest, with another gap and another ranking of the magnetic orders.", "The ground state's moments on neptunium are the spins alone, without the orbital moments that spin–orbit coupling brings. The real moments on neptunium, and their order, may be quite different, or they may vanish.", "r²SCAN puts the filled 5f levels of neptunium too high and the empty ones too low, so the real gap may be much wider than r²SCAN's, as it was by 1.5 to 2 eV in our tests of three dioxides.", "With spin–orbit coupling a gap in r²SCAN+rVV10 is usually too narrow, so it needn't be nearer the real one than the gap without.", "r²SCAN+rVV10 can choose the wrong magnetic order, or give one to a crystal that really has none."], "caution": "The crystal's structure or ground state is in some doubt; see the notes after the results.", "structure": {"cell": {"a": 7.082, "b": 12.313, "c": 6.266, "beta": 112.21}, "sites": [["Gd", "2a", 0, 0, 0], ["Np", "2a", 0, 0.6693, 0], ["Cl", "4c", 0.2205, 0.8387, 0.2609], ["Cl", "4c", 0.2369, 0.0095, 0.7542], ["Cl", "4c", 0.2449, 0.6543, 0.7488]], "relaxed_in": "r²SCAN+rVV10", "starting_structure": "a calculated one from the Open Quantum Materials Database"}, "values": {"sites": {"Np": {"isomer_shift_mm_per_s": 29, "quadrupole_coupling_mm_per_s": null}}}, "ground_state": {"method": "r²SCAN+rVV10", "program": "dft", "energy_above_hull_meV_per_atom": 106, "magnetic_order": "antiferromagnetic"}, "notes_on_the_results": {"notes": ["At Np the calculation gives a quadrupole coupling eQVzz of ±30.92 mm/s, from Vzz = ±15.8 and η = 0.98, with Vzz in 10²¹ V/m².", "No quadrupole coupling is given as a value, since the f shell may be partly filled, and this calculation can't be relied on for which of its orbitals are filled.", "No hyperfine field is given, since at Np it usually comes mostly from the 5f electrons' orbital moment, which needs spin–orbit coupling.", "The remaining notes are on the crystal's structure and ground state.", "In its magnetic order, a distortion strains the crystal by up to 2.1% and shifts atoms by up to 0.06 Å, which is averaged out in the structure that is given."]}, "run_times": {"this_property": ["r²SCAN+rVV10 single point with electric field gradients, with its SCF unconverged, 2 runs (16 atoms, 96 k-points, spin-polarised, 800 eV cutoff): 59 to 93 min each on 16 vCPUs (Intel Xeon).", "r²SCAN+rVV10 single point with electric field gradients (16 atoms, 96 k-points, spin-polarised, 800 eV cutoff): 22 min on 32 vCPUs (Intel Xeon).", "Together these used 52 vCPU-hours."]}}